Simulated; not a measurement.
{"formula": "Na2Sr2Tl", "space_group": "I4/mmm", "property": "Bader charges", "method": {"name": "r²SCAN, with Bader's analysis of the density", "program": "our DFT code", "known_error": "In our tests on over 100 crystals, our DFT code's and VASP's mean charges of an element differed by 0.01 e in the median, and by about 0.3 e at most, in perchlorates, where our DFT code's match a calculation with all the electrons."}, "notes": ["A Bader charge is not an oxidation state: in a salt it's usually smaller, and in an alloy it also counts how the atoms share the space.", "Our own script averages the atoms' charges, and gives any maximum of the density on a bond between two like atoms of a non-metal or metalloid to those atoms.", "Electrons between the atoms, as in an electride, count as an atom's unless the density has a maximum there.", "The values leave out spin–orbit coupling."], "values": {"mean_charges_e": {"Na": 0.17, "Sr": 1.06, "Tl": -2.46}, "mean_basin_volumes_Å3": {"Na": 30.9, "Sr": 31.3, "Tl": 72.6}}, "structure": {"cell": {"a": 4.118, "c": 23.262}, "sites": [["Na", "4e", 0, 0, 0.2048], ["Sr", "4e", 0, 0, 0.4174], ["Tl", "2a", 0, 0, 0]], "relaxed_in": "r²SCAN", "starting_structure": "a calculated one from the Alexandria database"}, "ground_state": {"method": "r²SCAN", "program": "our DFT code", "energy_above_hull_meV_per_atom": 19, "magnetic_order": "none"}, "run_times": {"this_property": ["Our DFT code, r²SCAN single point with Bader charges (5 atoms, 576 k-points): 18 s on 4 vCPUs (Intel Xeon)."]}}